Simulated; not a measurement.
{"formula": "C6H38B2MgN18", "space_group": "R-3", "property": "effective masses", "method": {"name": "r²SCAN+rVV10 without spin–orbit coupling or phonons, as the bare bands' conductivity masses, averaged over each edge's carriers at 300 K", "program": "The DFT code and BoltzTraP2 26.3.1"}, "notes": ["A carrier's mass is the harmonic mean over directions.", "The distance to the next band is the least at one k-point, among the states within 0.1 eV of the edge.", "Coordinates of k are in the reciprocal axes of the conventional cell.", "The remaining notes are on the crystal's structure and ground state.", "In a crystal of molecules, the gap in r²SCAN+rVV10 was typically 35 to 45% narrower than by G₀W₀ in our tests."], "caution": "Some of these results are doubtful; see the notes after them.", "values": {"electron_mass_mₑ": 1.5, "electron_masses_by_direction_mₑ": {"in the ab plane": 2.9, "along c": 0.78}, "electron_density_of_states_mass_mₑ": 1.6, "effective_density_of_conduction_states_at_300_K_per_cm3": 5.1e+19, "conduction_bottom_at": "Γ", "distance_to_the_next_conduction_band_eV": 0.3, "hole_mass_mₑ": 8.0, "hole_masses_by_direction_mₑ": {"in the ab plane": 6.5, "along c": 15}, "hole_density_of_states_mass_mₑ": 7.6, "effective_density_of_valence_states_at_300_K_per_cm3": 5.2e+20, "valence_top_at": "zone-boundary point k = (0, 1, 0.5)", "distance_to_the_next_valence_band_eV": 0.11}, "structure": {"cell": {"a": 11.529, "c": 13.854}, "sites": [["Mg", "3a", 0, 0, 0], ["B", "6c", 0, 0, 0.3267], ["C", "18f", 0.0449, 0.4522, 0.7573], ["N", "18f", 0.0185, 0.1587, 0.0988], ["N", "18f", 0.012, 0.5697, 0.3323], ["N", "18f", 0.0416, 0.6068, 0.1678], ["H", "6c", 0, 0, 0.4147], ["H", "18f", 0.0019, 0.6148, 0.1044], ["H", "18f", 0.001, 0.8706, 0.831], ["H", "18f", 0.027, 0.916, 0.2966], ["H", "18f", 0.021, 0.222, 0.4834], ["H", "18f", 0.0484, 0.5031, 0.6199], ["H", "18f", 0.0738, 0.85, 0.6674]], "relaxed_in": "r²SCAN+rVV10", "starting_structure": "a calculated one from the Materials Cloud three-dimensional crystals database, as copied in the data set Massive Atomic Diversity"}, "ground_state": {"method": "r²SCAN+rVV10", "program": "dft", "energy_above_hull_meV_per_atom": 128, "magnetic_order": "none"}, "notes_on_the_results": {"on_the_method": {"known_error": "We have no test on crystals of molecules or on bands as narrow as its holes', whose masses depend strongly on the functional, and whose real carriers often hop as small polarons."}}, "run_times": {"this_property": ["r²SCAN+rVV10 single point with band energies, 6 runs (65 atoms, 3×3×3 k-mesh): from 4 s (bands at 1 k-point) to 63 s (bands at 320 k-points) on 16 vCPUs, summing to 3.4 min.", "BoltzTraP2, band interpolation and Boltzmann transport (65 atoms, 10 bands, 335 irreducible k-points): 3 s on 4 vCPUs (AMD EPYC).", "Together these used 54 vCPU-minutes."]}}